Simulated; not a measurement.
{"formula": "CsIO4", "space_group": "Pnma", "property": "orbital make-up of the electronic states", "method": {"name": "r²SCAN, with Löwdin's projections of the states", "program": "our DFT code", "known_error": "In our tests on 61 crystals, our DFT code and VASP agreed within 0.05 eV on a centre and 1 point on a share nine times in ten, but another choice of orbitals often changes a share by 10 to 60% of itself, and typically moves a centre by 0.1 eV, or by 0.3 for an early metal's d and 0.7 for a metal's p."}, "notes": ["Our DFT code projects the states on free atoms' orbitals, made orthogonal by Löwdin's method, and our own script averages over energy, so counts and shares are approximate.", "A shell's centre is the mean energy of the middle 80% of its filled states, over all its element's atoms, and its marks are the means around their 10% and 90% points. Its count includes its share of the bonds, so a formally empty shell has one too.", "What a shell has below the lowest energy that is counted, as in the 2s bands of N, O and F, is left out, so its count can be short.", "Energies are from the valence-band top, and states are counted down to −12 eV, or −17 for Cs 5p. A shell may have gaps between its marks, so its centre is a mean and needn't be a level. Weight in a distant band can pull a mark far out, and the centre too.", "The shares of the highest filled and the lowest empty state are means over any states that are degenerate with them. Those within 0.3 eV can differ, since a flatter band nearby can outweigh that state.", "The empty d shell of Cs isn't projected on, so the other atoms' shares take in part of that weight.", "These states are calculated without spin–orbit coupling, which would split Cs 5p and I 5p.", "The remaining notes are on the crystal's structure and ground state.", "The gap in r²SCAN is typically 20 to 30% too narrow, by our tests."], "caution": "Some of these results are doubtful; see the notes after them.", "values": {"filled_shells": {"Cs 5p": {"electrons_per_atom": 6.0, "centre_eV": -4.75, "lower_mark_eV": -5.2, "upper_mark_eV": -3.7}, "I 5p": {"electrons_per_atom": 1.6, "centre_eV": -4.29, "lower_mark_eV": -5.1, "upper_mark_eV": -3.2}, "O 2p": {"electrons_per_atom": 4.9, "centre_eV": -1.3, "lower_mark_eV": -4.6, "upper_mark_eV": -0.1}}, "shares_within_0.3_eV_of_the_valence_band_top_percent": {"O 2p": 98, "the rest": 2}, "shares_within_0.3_eV_of_the_conduction_band_bottom_percent": {"O 2p": 47, "the rest": 53}, "shares_of_the_highest_filled_state_percent": {"O 2p": 98, "the rest": 2}, "shares_of_the_lowest_empty_state_percent": {"O 2p": 44, "the rest": 56}}, "structure": {"cell": {"a": 5.821, "b": 6.063, "c": 14.426}, "sites": [["Cs", "4c", 0.0214, 0.25, 0.1298], ["I", "4c", 0.4592, 0.25, 0.8835], ["O", "4c", 0.1359, 0.25, 0.5162], ["O", "4c", 0.1646, 0.25, 0.9164], ["O", "8d", 0.0171, 0.0107, 0.6834]], "relaxed_in": "r²SCAN", "starting_structure": "a measured one from the Crystallography Open Database"}, "ground_state": {"method": "r²SCAN", "program": "our DFT code", "energy_above_hull_meV_per_atom": 108, "magnetic_order": "none"}, "notes_on_the_results": {"notes": ["The highest energy at which Cs 5p holds most of the states is −4.60 eV, with no empty range between that and the next filled states.", "The rest of the states lies in shells that aren't named, such as most elements' outer s, or in no orbital, as between the atoms. At the conduction-band bottom it is so large that the named shells are a poor description. Most metals' empty p shells aren't projected on, so their neighbours' counts and shares take in part of that weight."]}, "run_times": {"this_property": ["Our DFT code, r²SCAN single point with density of states (24 atoms, 60 k-points, 360-point k-mesh for the density of states): 50 s on 16 vCPUs (AMD EPYC)."]}}